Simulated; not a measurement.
{"formula": "NiIrS4", "space_group": "P2_1/c", "property": "relaxed structure and formation energy", "method": {"name": "r²SCAN", "program": "dft", "known_error": "On magnetic metals in our tests, it missed measured formation enthalpies by 0.08 eV per atom and volumes by 2% on average. Its competing phases and elements may have used any of our builds. Put on one zero, their energies agreed within 0.13 meV per atom in nine of ten, but about one magnetic run in fifty ended in another state."}, "notes": ["A learned potential took the relaxation's first steps, and DFT finished it. No distortion of lower symmetry was looked for, except any that an order of spins or orbitals brings, so the crystal may be unstable against one.", "The values with spin–orbit coupling rest on a further run, with no atom moved and the spins started along c. All the others leave it out.", "The hull is built from a list of measured and predicted phases of these elements, in the same method. Most of those were relaxed by a learned potential and then loosely by DFT, which in a few left the potential's cell as it was.", "In our tests the cohesive energies of 22 transition metals missed by 0.4 eV per atom on average, and a compound carries its elements' errors in proportion.", "A label such as S1 counts that element's sites, in the structure's order.", "The formation energy is relative to ferromagnetic fcc Ni, fcc Ir and orthorhombic S₈.", "Our list of phases has no other structure of this formula, so none was compared.", "r²SCAN can give a metal moments that are too large, or that the real one lacks, and can choose the wrong order."], "caution": "Some of these results are doubtful; see the notes after them.", "values": {"formation_energy_eV_per_atom": -0.401, "energy_above_hull_meV_per_atom": 73, "cohesive_energy_eV_per_atom": 4.33, "band_gap_eV": 0.0, "states_at_fermi_level_per_eV_per_atom": 0.16, "unenhanced_sommerfeld_coefficient_mJ_per_K2_per_mol_of_atoms": 0.39, "density_g_per_cm3": 6.79, "volume_Å3_per_atom": 15.46, "magnetic_order": "antiferromagnetic", "kind_of_order_is_decided_in_this_method": true, "net_moment_μB_per_formula_unit": 0.0, "formation_energy_with_spin_orbit_eV_per_atom": -0.399, "band_gap_with_spin_orbit_eV": 0.0, "states_at_fermi_level_with_spin_orbit_per_eV_per_atom": 0.16, "dimensions_of_bonding": 3, "is_polar": false, "nearest_neighbours_Å": {"S–S": 2.12, "Ir–S": 2.34, "Ni–S": 2.34}, "neighbours": {"Ni": "6 S (2 at 2.34, 2 at 2.39 and 2 at 2.47 Å) [NiS₆ octahedron, angles 83 to 97°]", "Ir": "6 S (2 at 2.34 and 4 at 2.37 Å) [IrS₆ octahedron, angles 82 to 98°]", "S1": "1 S at 2.12 Å, 1 Ir at 2.37 Å and 2 Ni at 2.39 and 2.47 Å", "S2": "1 Ni at 2.34 Å, 2 Ir at 2.34 and 2.37 Å and 1 S at 2.56 Å"}, "shortest_distances_of_other_pairs_Å": {"Ni–Ir": 3.97}, "lowest_mixture_of_other_formulas": [{"formula": "IrS2", "space_group": "Pnma", "share_of_atoms": 0.5, "formation_energy_eV_per_atom": -0.52, "structure_is_from": "the Materials Project"}, {"formula": "NiS2", "space_group": "Pa-3", "share_of_atoms": 0.5, "formation_energy_eV_per_atom": -0.429, "structure_is_from": "the Materials Project"}], "energy_above_that_mixture_meV_per_atom": 73}, "structure": {"cell": {"a": 5.647, "b": 5.706, "c": 5.761, "beta": 88.29}, "sites": [["Ni", "2a", 0, 0, 0], ["Ir", "2d", 0.5, 0, 0.5], ["S", "4e", 0.1127, 0.1086, 0.396], ["S", "4e", 0.3742, 0.6283, 0.3695]], "relaxed_in": "r²SCAN", "before_relaxation": {"source": "a calculated one from the Alexandria database", "space_group": "P2_1/c", "cell": {"a": 5.683, "b": 5.681, "c": 5.683, "beta": 90.25}, "sites": [["Ni", "2a", 0, 0, 0], ["Ir", "2d", 0.5, 0, 0.5], ["S", "4e", 0.1055, 0.1109, 0.392], ["S", "4e", 0.3848, 0.6114, 0.3875]]}}, "notes_on_the_results": {"notes": ["The states at the Fermi level are averaged over about 0.1 eV. Its bands overlap so little that this average may be what gives it most of them, so they and the Sommerfeld coefficient are only rough.", "Through its 6 S, Ni shares corners with 4 Ni (Ni–S–Ni 113°) and 8 Ir. Through its 6 S, Ir shares corners with 8 Ni and 4 Ir (Ir–S–Ir 119°).", "Any gap is under 0.05 eV, as the valence and conduction bands touch or nearly do.", "With spin–orbit coupling it has no gap, as the valence and conduction bands touch. Without it there is none, as they overlap by at least 0.02 eV.", "Its bands, in r²SCAN, touch or overlap only slightly, and that functional can close a real gap."]}, "run_times": {"relaxation_and_ground_state": ["The learned potential PET-OMat, first guess at the structure, which DFT may not use (12 atoms): 9 s on 4 vCPUs (AMD EPYC).", "r²SCAN single point, 2 runs (12 atoms): 13 s (200 k-points, light settings) and 15 s (48 k-points, spin-polarised) on 4 vCPUs (AMD EPYC).", "r²SCAN single point, 17 runs (spin-polarised): from 10 s (12 atoms, 180 k-points, light settings) to 68 s (24 atoms, 240 k-points) on 16 vCPUs (AMD EPYC), summing to 6.5 min.", "r²SCAN relaxation, 2 runs (spin-polarised): 37 s (12 atoms, 200 k-points, 9 steps) and 61 s (24 atoms, 120 k-points, 6 steps) on 16 vCPUs (AMD EPYC).", "r²SCAN single point with band energies, 3 runs (24 atoms, 240 k-points, spin-polarised): from 73 s (bands at 45 k-points) to 2.0 min (bands at 316 k-points) on 16 vCPUs (AMD EPYC), summing to 4.6 min.", "r²SCAN single point with density of states (24 atoms, 54 k-points, 432-point k-mesh for the density of states, spin-polarised): 60 s on 16 vCPUs (AMD EPYC).", "r²SCAN+SOC single point with density of states (24 atoms, 54 k-points, 432-point k-mesh for the density of states): 22 min on 16 vCPUs (AMD EPYC).", "r²SCAN+SOC single point with band energies (24 atoms, 54 k-points, bands at 15 k-points): 65 s on 16 vCPUs (AMD EPYC).", "Together these used 9.8 vCPU-hours."]}}